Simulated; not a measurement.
{"formula": "CdCl2", "space_group": "R-3m", "property": "the electronic and static permittivities, Born charges and optical vibrations at Γ", "method": {"name": "the dielectric response, starting from the crystal as relaxed in PBE", "program": "our DFT code", "run_in": "PBE", "as_run": ["Our DFT code calculated the response to a field and the vibrations at Γ by perturbation theory in PBE, for the relaxed crystal."], "by_quantity": ["birefringence: PBE, of the electrons alone, at long wavelengths; in size", "refractive index: PBE, of the electrons alone, at long wavelengths"], "in_general": "Perturbation theory gives the electronic permittivity and, except in most magnets, the Born charges. Where it can't take the ground state's functional, another stands in. Harmonic vibrations give the ions' part. Against measurements, r²SCAN's electronic permittivity was typically 5% off (HSE06's 2%), at worst 31% high or 66% low, and the top frequency 3%. Across 120 crystals, r²SCAN's static permittivity was typically 4% off below 20, and 21% above. Our DFT code gives the electrons' response and force constants. A repeat uses VASP. Our own scripts take slopes where runs give only forces or Berry phases, impose symmetry and sum rules, find the modes, and apply Gonze and Lee's formulas."}, "notes": ["Our DFT code calculated the response to a field and the vibrations at Γ by perturbation theory in PBE, for the relaxed crystal."], "values": {"electronic_permittivity": 3.01, "static_permittivity": 6.4, "refractive_index": 1.734, "birefringence": 0.265, "lowest_optical_vibration_at_Γ_in_cm⁻¹": 115, "highest_vibration_at_Γ_without_the_longitudinal_shift_in_cm⁻¹": 205, "highest_vibration_at_Γ_with_the_longitudinal_shift_in_cm⁻¹": 221}, "structure": {"cell": {"a": 3.908, "c": 20.217}, "sites": [["Cd", "3a", 0, 0, 0], ["Cl", "6c", 0, 0, 0.2624]], "relaxed_in": "PBE", "starting_structure": "a measured one from the Crystallography Open Database"}, "notes_on_the_results": {"notes": ["Electronic permittivity ε∞, with the ions held: 3.30 in the plane of a and b and 2.41 along c, with a mean of 3.01. Well below the gap and above the vibrations, the mean gives a refractive index of 1.734, and the birefringence is 0.265, with the lower index for a field along c.", "Born charges in e, as means over directions: Cd +2.21 (principal values +1.25, +2.68 and +2.68), Cl −1.10 (principal values −1.34, −1.34 and −0.63).", "Static permittivity, with the ions free and the cell held: 8.14 in the plane of a and b and 2.90 along c, with a mean of 6.40. Of the 3.39 that the ions add to the mean, 3.23 comes from the vibration at 137 cm⁻¹ (kinetic energy 61% Cl and 39% Cd). The polar vibrations' mean frequency, weighted by what each adds and taken over inverse squares, is 139 cm⁻¹.", "Optical vibrations at Γ, without the longitudinal shift, in cm⁻¹: 115 (×2), 137* (×2), 201*, 205. Those marked * are infrared-active. The lowest one's kinetic energy is 100% Cl, and the highest one's 100% Cl. With the field that a long polar wave brings, the highest frequency in any direction is 221 cm⁻¹, and that vibration's kinetic energy is 61% Cl and 39% Cd."]}, "run_times": {"this_calculation": ["Our DFT code, PBE DFPT Γ-point phonons, permittivity and Born charges with their ground state (3 atoms, 108 k-points, 144-point k-mesh for the field's response in a reduced basis): 40 s on 4 vCPUs (AMD EPYC)."]}}